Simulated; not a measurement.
{"formula": "AgFeCr4Se8", "space_group": "F-43m", "property": "effective masses", "method": {"name": "r²SCAN without spin–orbit coupling or phonons, as the bare bands' conductivity masses, averaged over each edge's carriers at 300 K", "program": "The DFT code and BoltzTraP2 26.3.1", "known_error": "We have no test on magnets or on bands as narrow as its electrons', whose masses depend strongly on the functional, and whose real carriers often hop as small polarons."}, "notes": ["The distance to the next band is the least at one k-point, among the states within 0.1 eV of the edge.", "A density-of-states mass is that of one band with both spins which would hold as many carriers.", "Spin–orbit coupling splits a degenerate valence top, and in our tests on nine cubic crystals made the holes' density-of-states mass 1.8 times lighter.", "The moments are held in their order, which a real crystal may have lost at 300 K. Another order, even of nearly the same energy, can halve or double a heavy mass.", "The remaining notes are on the crystal's structure and ground state.", "r²SCAN's large moments can open a gap in a chalcogenide or pnictide of Fe, Co or Ni that is really a metal, as FeSe is, though a real gap may also be over twice as wide.", "r²SCAN can choose the wrong magnetic order, or give one to a crystal that really has none."], "caution": "Some of these results are doubtful; see the notes after them.", "structure": {"cell": {"a": 10.6}, "sites": [["Ag", "4a", 0, 0, 0], ["Fe", "4c", 0.25, 0.25, 0.25], ["Cr", "16e", 0.6268, 0.6268, 0.6268], ["Se", "16e", 0.3826, 0.3826, 0.3826], ["Se", "16e", 0.8614, 0.8614, 0.8614]], "relaxed_in": "r²SCAN", "starting_structure": "a calculated one, made by putting other elements into a structure from the Materials Project or the Crystallography Open Database and relaxing it with the learned potential PET-OMat"}, "values": {"electron_mass_mₑ": 4.5, "electron_density_of_states_mass_mₑ": 4.6, "effective_density_of_conduction_states_at_300_K_per_cm3": 2.5e+20, "conduction_bottom_at": "Γ", "distance_to_the_next_conduction_band_of_its_spin_eV": 0.0, "distance_to_the_conduction_bottom_of_the_other_spin_eV": 0.96, "hole_mass_mₑ": 0.62, "hole_density_of_states_mass_mₑ": 1.0, "effective_density_of_valence_states_at_300_K_per_cm3": 2.6e+19, "valence_top_at": "Γ", "distance_to_the_next_valence_band_of_its_spin_eV": 0.0, "distance_to_the_valence_top_of_the_other_spin_eV": 0.45}, "ground_state": {"method": "r²SCAN", "program": "dft", "energy_above_hull_meV_per_atom": 0, "magnetic_order": "ferrimagnetic"}, "notes_on_the_results": {"notes": ["Two bands of one spin meet at the conduction bottom.", "Three bands of one spin meet at the valence top.", "The gap of these bands, 0.21 eV, is well under HSE06's, 0.65, but HSE06 can overstate the gaps of such compounds, so either may be the nearer.", "The real crystal may be a metal, without these band edges."]}, "run_times": {"this_property": ["r²SCAN single point with band energies, 6 runs (14 atoms, 5×5×5 k-mesh, spin-polarised): from 19 s (bands at 16 k-points) to 1.9 min (bands at 320 k-points) on 16 vCPUs, summing to 6.3 min.", "BoltzTraP2, band interpolation and Boltzmann transport (14 atoms, 10 bands, 268 irreducible k-points): 9 s on 4 vCPUs (Intel Xeon).", "Together these used 1.7 vCPU-hours."]}}